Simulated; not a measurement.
{"formula": "Ba2InSbSe5", "space_group": "Cmc2_1", "property": "relaxed structure and ground state", "method": {"name": "revPBE", "program": "dft", "in_general": "The crystal is relaxed with density functional theory in a plane-wave PAW code, using revPBE, a GGA functional, with spin. DFT starts from a learned potential's guess (PET-MAD or PET-OMat) where that lies near the starting structure, and from the starting structure too where the guess goes far. A few collinear magnetic orders are tried wherever a moment survives, and the relaxation keeps the starting symmetry unless such an order lowers it. All this is at 0 K, for perfectly ordered crystals, without zero-point energy, spin–orbit coupling, a Hubbard U or long-range dispersion forces."}, "structure": {"cell": {"a": 4.375, "b": 19.586, "c": 13.499}, "sites": [["Ba", "4a", 0, 0.1137, 0], ["Ba", "4a", 0, 0.1282, 0.3763], ["In", "4a", 0, 0.438, 0.2392], ["Sb", "4a", 0, 0.2177, 0.6616], ["Se", "4a", 0, 0.0453, 0.6284], ["Se", "4a", 0, 0.2819, 0.0207], ["Se", "4a", 0, 0.3108, 0.3142], ["Se", "4a", 0, 0.3524, 0.685], ["Se", "4a", 0, 0.4979, 0.9077]], "relaxed_in": "revPBE", "starting_structure": "a measured one from the Crystallography Open Database", "before_relaxation": {"space_group": "Cmc2_1", "cell": {"a": 4.305, "b": 18.968, "c": 13.034}, "sites": [["Ba", "4a", 0, 0.1133, 0], ["Ba", "4a", 0, 0.128, 0.3789], ["In", "4a", 0, 0.4389, 0.238], ["Sb", "4a", 0, 0.2205, 0.6642], ["Se", "4a", 0, 0.0442, 0.6281], ["Se", "4a", 0, 0.2834, 0.0225], ["Se", "4a", 0, 0.3099, 0.3173], ["Se", "4a", 0, 0.3561, 0.6868], ["Se", "4a", 0, 0.4982, 0.9101]]}}, "values": {"volume_Å3_per_atom": 32.13, "density_g_per_cm3": 5.2, "formation_energy_eV_per_atom": -1.149, "band_gap_eV": 0.86, "least_direct_gap_eV": 1.26, "magnetic_order": "none"}, "measured": ["Measured at 153 K: a = 4.305 Å, b = 18.968 Å and c = 13.034 Å (Hao et al., Journal of Solid State Chemistry, 2012; COD 1562734). The relaxed volume is 8.7% larger. In the measured cell, the relaxed fractional coordinates put every atom within 0.07 Å of its measured place."], "notes_on_the_results": {"notes": ["Relaxed Ba₂InSbSe₅: space group Cmc2_1, 18 atoms in the primitive cell, 32.13 Å³ per atom, 5.20 g/cm³", "Neighbours: Ba1 and Ba2 have 8 Se at 3.31 to 3.77 Å. In has 4 Se (1 at 2.60, 2 at 2.67 and 1 at 2.69 Å) [InSe₄ tetrahedron, angles 97 to 116°]. Sb has 6 Se at 2.66 to 3.41 Å. Se1 has 2 In at 2.67 Å (110° apart), 1 Sb at 3.41 Å and 2 Ba at 3.57 and 3.77 Å. Se2 has 2 Sb at 2.90 Å (98° apart) and 3 Ba (1 at 3.31 and 2 at 3.42 Å). Se3 has 1 In at 2.69 Å, 2 Sb at 3.06 Å and 3 Ba (2 at 3.64 and 1 at 3.67 Å). Se4 has 1 Sb at 2.66 Å and 4 Ba (2 at 3.39 and 2 at 3.41 Å). Se5 has 1 In at 2.60 Å and 4 Ba (2 at 3.33 and 2 at 3.39 Å). The shortest In–Sb distance is 3.90 Å.", "Formation energy: −1.149 eV per atom, from bcc Ba (space group Im-3m), tetragonal In (space group I4/mmm), rhombohedral Sb (space group R-3m) and trigonal Se (space group P3_121).", "Magnetism: no moments survive from a start with parallel spins.", "Band gap (revPBE): 0.86 eV, indirect, from a point near k = (0.27, 0.98, 0) to Γ. The least direct gap is 1.26 eV, at Γ. Here k is in the reciprocal axes of the conventional cell."]}, "run_times": {"this_calculation": ["revPBE single point, 2 runs (18 atoms): 79 s (20 k-points, spin-polarised) and 2.3 min (80 k-points) on 4 vCPUs (Intel Xeon).", "revPBE relaxation (18 atoms, 40 k-points, 8 steps): 21 s on 16 vCPUs (AMD EPYC).", "revPBE single point with band energies (18 atoms, 80 k-points, bands at 51 k-points): 33 s on 16 vCPUs (AMD EPYC).", "revPBE single point with band energies, 2 runs (18 atoms, 80 k-points): 2.0 min (bands at 15 k-points) and 2.6 min (bands at 11 k-points) on 4 vCPUs (Intel Xeon).", "Together these used 47 vCPU-minutes."]}}